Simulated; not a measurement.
{"what": "the Ge 2p and Si 2p XPS lines at a defect", "defect": "a vacancy of Ge", "place": "4.9 Å into the Si₀.₇₅Ge₀.₂₅ from interface 1, the (001) interface of Si₀.₇₅Ge₀.₂₅ under Si", "stack": "Si₀.₇₅Ge₀.₂₅ on Si(001)", "series": ["XPS lines: the Ge vacancy in a stack of Si₀.₇₅Ge₀.₂₅ on Si(001), by its depth at interface 1, the (001) interface of Si₀.₇₅Ge₀.₂₅ under Si"], "model": "The clean cell has 240 atoms and is 12.2 × 12.2 Å in the plane. It repeats 17 Å of Si₀.₇₅Ge₀.₂₅ and 16 Å of Si, with no vacuum. The cell is a coherent (001) superlattice of 17 Å of Si₀.₇₅Ge₀.₂₅ and 16 Å of Si, with Si's r²SCAN lattice constant in the plane (a = 5.444 Å). The Si₀.₇₅Ge₀.₂₅ is compressed by 0.9%. The alloy is quasi-random, with nearly its mean composition in each plane, and its band edges are those of a small cell that was chosen to match larger random ones'. It was built from the ideal lattices, and r²SCAN relaxed its atoms and, with the alloy ordered, its period.", "method": "XPS binding energies by ΔSCF in VASP 6.6.1, with plane waves to 420 eV and PAW potentials, in the screened hybrid HSE06, the meta-GGA r²SCAN and the GGA PBEsol, each self-consistent. A binding energy is the total energy with one core electron taken from one atom, less the ground state's, with the atoms held. The valence electrons relax about the hole. The hole is spherical and has no spin, and the other core electrons are frozen, so there are no multiplets, spin–orbit splittings, satellites or widths. The structures were relaxed beforehand in our DFT code's HSE06. The runs have the one k-point (¼, ¼, ¼). The electron leaves the cell, and the hole's periodic images are removed by this study's own solution of Komsa and Pasquarello's model, with the layers' calculated optical permittivities. That leaves a lone hole at its nearest interface, with the thick layer on each side going on for ever, and with any layer of under 8.5 Å between them as it is. No layer has free carriers. The defect has the lowest form that a search found near its site, from starts that were built by rule or proposed by learned potentials. It's named as it was built, and its bonds show what it became. Only a few of the added and near atoms have a hole. Most near ones were picked for a bond to an added atom or for the largest change of their potential in our DFT code, so they aren't typical. Each charge has the spin that a search for lower electronic states found in our DFT code, and keeps it with the hole. Of the charges that stayed at the defect, those given are up to three that HSE06 has lowest as the Fermi level crosses the gap of Si₀.₇₅Ge₀.₂₅, with the one at its top, and the neutral one of a bare O vacancy. None under −4 was tried, and those over +4 only for some impurities and added protons. The defect's own images are removed by that model too, with static permittivities, and its cell is lined up with the clean stack at the far atoms. The PAW files are Ge_d_GW and Si_GW. VASP's warning from BRMIX comes once, as a charged cell's run starts from neutral atoms' densities, and is harmless there. Where mixing didn't settle, a run went on by direct minimisation, and any error from FEXCP is that first try's.", "known_errors": "Against measurements, this study's HSE06 values (r²SCAN's at metals) were off on average by 0.32 eV (28.4%) in 55 shifts of atoms at interfaces or defects (with the right sign in 50 of the 51 of 0.3 eV or more), 0.33 eV (12.1%) in 16 shifts between layers (with the right sign in 16 of the 16 of 0.3 eV or more) and 0.42 eV (42% of a typical shift of 1 eV) in 38 lines counted from another element's or from a metal's Fermi level. Our marks are 25% with nine right signs in ten for each of the first two groups, and 0.5 eV for the third. By those, the first misses. Without GeO₂'s values, whose miss led us to change Ge's PAW file, the first group was 0.29 eV (26.6%) off, and the first misses. 49 more measured values have no calculated one. A measured peak's assignment to a bonding is itself often inferred, and some were measured on another shell, as Ga's and Ge's 3d. Of the shifts in the first two groups, Ge's 5 were 0.70 eV (39%) off, too small; Si's 36 were 0.20 eV (10.8%) off. As a test of the frozen core, HSE06's shifts between gas molecules were set against all-electron ΔSCF in PySCF: Ge 2p was, on average over 4 shifts, 0.04 eV (1%) too large; Si 2p was, on average over 5 shifts, 0.26 eV (12%) too large. In r²SCAN, a cell of twice the area moved six shifts in three clean stacks by up to 0.04 eV (4% of a shift of 1 eV), and a 4 × 4 mesh of k-points by up to 0.01. A shift between two layers includes this model's interface dipole. Its error can only be judged from the band offsets, which have the functional's own error too. In our DFT code's HSE06 its barrier for holes from Si₀.₇₅Ge₀.₂₅ into Si, as a mean over its interfaces, is 0.04 eV (21%) over the median of 4 laboratories' measurements. Over this study's defects the size checks average 0.02, 0.03 and 0.07 eV at charges 0, ±1 and ±2 (about 9, 3 and 6% of the initial-state changes), though far-reaching forms have none. At ±3 and ±4, where few have one, the correction for the defect's images averages 0.4 eV (25%). No higher charge has one, so those are the least sure. ", "notes": ["In HSE06 and r²SCAN the hole on Si91 in charge −1 moves the unpaired electrons among the defect's atoms, which is counted in its screening, though sudden photoemission need not do that.", "An unpaired electron splits the lines of the atoms that it lies on, and the values are of the mean.", "No value is given where the hole pulls an empty level under the filled ones, and draws electrons into it, which sudden photoemission need not do. That is so in PBEsol for Si91 in charge −1."], "conventions": "A shift is positive where the binding energy is higher, and counts from a layer's mean line in the clean stack: Ge 2p and Si 2p from that of the Si₀.₇₅Ge₀.₂₅. A mean line is that of the layer's regular inner atoms, with their mean initial state and the mean screening of up to three of them. A shift's initial-state part is that of the core's Kohn–Sham level in the ground state, and its final-state part is the rest, which comes from how the hole is screened. Each binding energy is calculated as a difference from the same line in a gas, and put on an absolute scale by the measured Si 2p at 107.3 eV in SiH₄ (as given in Ozaki, arXiv:1607.05544, 2016). A shift uses no measured value. The valence edge of Si₀.₇₅Ge₀.₂₅ is its bulk's, at the layer's middle in the clean stack, in each functional's own bands, and a crystal's includes spin–orbit coupling. Its distance from this cell's last filled level is our DFT code's, with r²SCAN's for PBEsol. A measurement from the Fermi level is higher by that level's height over the edge. An IAO charge is an atom's charge in our DFT code's intrinsic atomic orbitals, in HSE06, without the hole. Atoms keep their numbers in the clean stack. A depth counts from the plane that divides two layers, which an interface's own atoms can lie on either side of. Interface 1 is the (001) interface of Si₀.₇₅Ge₀.₂₅ under Si. Interface 2 is the (001) interface of Si under Si₀.₇₅Ge₀.₂₅. Added atoms follow the last. A change is an atom's binding energy with the defect, less its own in the clean stack. Places in Å count from the defect's centre, with z across the layers. A size check is what a cell of twice the area, relaxed again, would add to a line's initial-state part, going by the potential at that atom in our DFT code's HSE06. The values don't include it.", "mean_lines_of_the_clean_stack": [{"line": "Si 2p", "layer": "Si₀.₇₅Ge₀.₂₅", "inner_atoms": 60, "of_which_a_hole_counts_in_the_mean": 1, "shift_eV": "the zero", "Si 2p binding energy from the valence edge of Si₀.₇₅Ge₀.₂₅, eV": {"HSE06": 99.37, "r²SCAN": 99.5, "PBEsol": 99.82}, "standard_deviation_of_their_initial_state_shifts_in_PBEsol_eV": 0.05, "slope_of_the_layer's_initial_state_shifts_along_z_in_PBEsol_eV_per_nm": 0.0, "part of the line that is screening by the other layers, in the continuum model, eV": 0.0}, {"line": "Ge 2p", "layer": "Si₀.₇₅Ge₀.₂₅", "inner_atoms": 20, "of_which_a_hole_counts_in_the_mean": 1, "shift_eV": "the zero", "Ge 2p binding energy from the valence edge of Si₀.₇₅Ge₀.₂₅, less that of gaseous GeH₄ from the vacuum, eV": {"HSE06": -7.97, "r²SCAN": -7.83, "PBEsol": -7.58}, "standard_deviation_of_their_initial_state_shifts_in_PBEsol_eV": 0.01, "slope_of_the_layer's_initial_state_shifts_along_z_in_PBEsol_eV_per_nm": 0.0, "part of the line that is screening by the other layers, in the continuum model, eV": 0.0}, {"line": "Si 2p", "layer": "Si", "inner_atoms": 80, "of_which_a_hole_counts_in_the_mean": 1, "shift_eV": {"HSE06": 0.0, "r²SCAN": 0.0, "PBEsol": 0.0}, "Si 2p binding energy from the valence edge of Si₀.₇₅Ge₀.₂₅, eV": {"HSE06": 99.37, "r²SCAN": 99.5, "PBEsol": 99.81}, "standard_deviation_of_their_initial_state_shifts_in_PBEsol_eV": 0.0, "slope_of_the_layer's_initial_state_shifts_along_z_in_PBEsol_eV_per_nm": 0.0, "part of the line that is screening by the other layers, in the continuum model, eV": 0.0}], "the_same_atoms_in_the_clean_stack": [{"atom": "Ge99", "place": "3.4 Å into the Si₀.₇₅Ge₀.₂₅ from interface 1", "bonds_angstrom": {"Si109": 2.378, "Si104": 2.382, "Ge84": 2.431, "Ge89": 2.435}, "iao_charge": -0.04, "Ge 2p shift, eV": {"HSE06": -0.01, "r²SCAN": -0.01, "PBEsol": 0.0}, "parts_of_PBEsol's_shift_eV": {"initial_state": 0.0, "final_state": 0.0}}, {"atom": "Si91", "place": "3.4 Å into the Si₀.₇₅Ge₀.₂₅ from interface 1", "bonds_angstrom": {"Si85": 2.346, "Si101": 2.348, "Si108": 2.35, "Ge89": 2.396}, "iao_charge": 0.02, "Si 2p shift, eV": {"HSE06": -0.01, "r²SCAN": -0.01, "PBEsol": -0.01}, "parts_of_PBEsol's_shift_eV": {"initial_state": -0.01, "final_state": 0.0}}, {"atom": "Si64", "place": "7.6 Å into the Si₀.₇₅Ge₀.₂₅ from interface 1", "bonds_angstrom": {"Si74": 2.353, "Si79": 2.356, "Si54": 2.358, "Si59": 2.363}, "iao_charge": 0.0, "Si 2p shift, eV": {"HSE06": 0.01, "r²SCAN": 0.0, "PBEsol": 0.0}, "parts_of_PBEsol's_shift_eV": {"initial_state": -0.02, "final_state": 0.02}}], "with_the_defect": [{"charge": "0", "net_spin_moment_mu_B": 0, "Fermi levels at which our DFT code's HSE06 has it lowest of the charges that stayed at the defect, in eV over the valence edge of Si₀.₇₅Ge₀.₂₅ where that layer comes nearest, in a gap of 0.91 eV": [0.0, 0.51], "place": "4.9 Å into the Si₀.₇₅Ge₀.₂₅ from interface 1", "atoms_with_a_hole": [{"atom": "Ge99", "which": "2.1 Å from the defect's centre", "place": "3.4 Å into the Si₀.₇₅Ge₀.₂₅ from interface 1", "bonds_angstrom": {"Si109": 2.403, "Si104": 2.407, "Ge84": 2.603}, "bond_angles_degrees": [97, 100, 107], "iao_charge": -0.07, "Ge 2p shift, eV": {"HSE06": -0.06, "r²SCAN": -0.19, "PBEsol": -0.21}, "parts_of_PBEsol's_shift_eV": {"initial_state": 0.08, "final_state": -0.29}, "change_eV": {"HSE06": -0.05, "r²SCAN": -0.18, "PBEsol": -0.2}, "parts_of_PBEsol's_change_eV": {"initial_state": 0.08, "final_state": -0.28}, "size_check_eV": 0.0}, {"atom": "Si91", "which": "2.1 Å from the defect's centre", "place": "3.4 Å into the Si₀.₇₅Ge₀.₂₅ from interface 1", "bonds_angstrom": {"Si108": 2.35, "Si101": 2.352, "Si85": 2.476}, "bond_angles_degrees": [100, 102, 108], "iao_charge": -0.01, "Si 2p shift, eV": {"HSE06": -0.02, "r²SCAN": -0.15, "PBEsol": -0.16}, "parts_of_PBEsol's_shift_eV": {"initial_state": 0.32, "final_state": -0.48}, "change_eV": {"HSE06": -0.01, "r²SCAN": -0.14, "PBEsol": -0.14}, "parts_of_PBEsol's_change_eV": {"initial_state": 0.34, "final_state": -0.48}, "size_check_eV": -0.01}, {"atom": "Si64", "which": "3.9 Å from the defect's centre", "place": "7.6 Å into the Si₀.₇₅Ge₀.₂₅ from interface 1", "bonds_angstrom": {"Si74": 2.35, "Si59": 2.353, "Si54": 2.368, "Si79": 2.369}, "iao_charge": 0.0, "Si 2p shift, eV": {"HSE06": -0.09, "r²SCAN": -0.12, "PBEsol": -0.12}, "parts_of_PBEsol's_shift_eV": {"initial_state": -0.08, "final_state": -0.04}, "change_eV": {"HSE06": -0.1, "r²SCAN": -0.12, "PBEsol": -0.11}, "parts_of_PBEsol's_change_eV": {"initial_state": -0.06, "final_state": -0.05}, "size_check_eV": -0.01}], "near_atoms_angstrom": {"Si79": [-1.41, -0.42, -1.41], "Ge99": [-0.49, 1.38, 1.45], "Si71": [1.39, 0.53, -1.43], "Si91": [0.46, -1.44, 1.48], "Si83": [-3.35, -1.1, 0.01], "Si85": [1.13, -3.36, 0.06], "Si81": [3.35, 1.2, -0.03], "Ge84": [-1.22, 3.43, 0.03], "Si68": [-1.17, -2.36, -2.73], "Si61": [2.37, -1.15, -2.78], "Si101": [2.39, -1.19, 2.8], "Si69": [1.16, 2.46, -2.77], "Si64": [-2.42, 1.23, -2.77], "Si109": [1.22, 2.41, 2.79], "Si108": [-1.23, -2.39, 2.81], "Si104": [-2.47, 1.23, 2.81], "Si76": [2.97, -2.91, -1.36]}, "PBEsol's initial-state changes of the near atoms' lines, with no hole, eV": {"Si79 2p": 0.4, "Ge99 2p": 0.08, "Si71 2p": 0.32, "Si91 2p": 0.34, "Si83 2p": 0.29, "Si85 2p": 0.29, "Si81 2p": 0.28, "Ge84 2p": 0.09, "Si68 2p": -0.04, "Si61 2p": -0.07, "Si101 2p": -0.05, "Si69 2p": -0.08, "Si64 2p": -0.06, "Si109 2p": -0.06, "Si108 2p": -0.07, "Si104 2p": -0.07, "Si76 2p": 0.03}}, {"charge": "−1", "net_spin_moment_mu_B": 1, "hirshfeld_spins_in_dft's_HSE06": {"Si91": 0.28, "Ge99": 0.14}, "Fermi levels at which our DFT code's HSE06 has it lowest of the charges that stayed at the defect, in eV over the valence edge of Si₀.₇₅Ge₀.₂₅ where that layer comes nearest, in a gap of 0.91 eV": [0.51, 0.72], "place": "4.9 Å into the Si₀.₇₅Ge₀.₂₅ from interface 1", "atoms_with_a_hole": [{"atom": "Ge99", "which": "2.0 Å from the defect's centre", "place": "3.5 Å into the Si₀.₇₅Ge₀.₂₅ from interface 1", "bonds_angstrom": {"Si104": 2.407, "Si109": 2.419, "Ge84": 2.532}, "bond_angles_degrees": [98, 99, 102], "iao_charge": -0.21, "Ge 2p shift, eV": {"HSE06": -0.89, "r²SCAN": -0.9, "PBEsol": -0.78}, "parts_of_PBEsol's_shift_eV": {"initial_state": -0.59, "final_state": -0.19}, "change_eV": {"HSE06": -0.89, "r²SCAN": -0.89, "PBEsol": -0.78}, "parts_of_PBEsol's_change_eV": {"initial_state": -0.6, "final_state": -0.18}, "size_check_eV": 0.01}, {"atom": "Si91", "which": "2.2 Å from the defect's centre", "place": "3.5 Å into the Si₀.₇₅Ge₀.₂₅ from interface 1", "bonds_angstrom": {"Si101": 2.344, "Si108": 2.347, "Si85": 2.391}, "bond_angles_degrees": [103, 106, 106], "iao_charge": -0.12, "Si 2p shift, eV": {"HSE06": -0.89, "r²SCAN": -0.9}, "change_eV": {"HSE06": -0.87, "r²SCAN": -0.89}, "size_check_eV": -0.03}, {"atom": "Si64", "which": "3.8 Å from the defect's centre", "place": "7.6 Å into the Si₀.₇₅Ge₀.₂₅ from interface 1", "bonds_angstrom": {"Si59": 2.352, "Si74": 2.356, "Si54": 2.376, "Si79": 2.387}, "iao_charge": -0.01, "Si 2p shift, eV": {"HSE06": -0.31, "r²SCAN": -0.32, "PBEsol": -0.29}, "parts_of_PBEsol's_shift_eV": {"initial_state": -0.25, "final_state": -0.04}, "change_eV": {"HSE06": -0.31, "r²SCAN": -0.32, "PBEsol": -0.29}, "parts_of_PBEsol's_change_eV": {"initial_state": -0.23, "final_state": -0.06}, "size_check_eV": -0.01}], "near_atoms_angstrom": {"Si79": [-1.33, -0.38, -1.34], "Si71": [1.35, 0.49, -1.4], "Ge99": [-0.56, 1.46, 1.3], "Si91": [0.52, -1.61, 1.39], "Si83": [-3.32, -1.06, 0.02], "Si81": [3.33, 1.17, -0.02], "Si85": [1.19, -3.49, 0.07], "Si68": [-1.14, -2.33, -2.69], "Ge84": [-1.26, 3.54, 0.06], "Si61": [2.37, -1.16, -2.76], "Si109": [1.14, 2.41, 2.74], "Si64": [-2.4, 1.24, -2.73], "Si69": [1.14, 2.44, -2.74], "Si101": [2.37, -1.23, 2.77], "Si108": [-1.2, -2.4, 2.78], "Si104": [-2.45, 1.3, 2.78], "Si96": [4.14, -0.55, 1.39]}, "PBEsol's initial-state changes of the near atoms' lines, with no hole, eV": {"Si79 2p": 0.3, "Si71 2p": 0.16, "Ge99 2p": -0.6, "Si91 2p": -0.36, "Si83 2p": 0.08, "Si81 2p": 0.09, "Si85 2p": -0.13, "Si68 2p": -0.21, "Ge84 2p": -0.28, "Si61 2p": -0.25, "Si109 2p": -0.32, "Si64 2p": -0.23, "Si69 2p": -0.25, "Si101 2p": -0.29, "Si108 2p": -0.31, "Si104 2p": -0.38, "Si96 2p": -0.21}}, {"charge": "−2", "net_spin_moment_mu_B": 0, "Fermi levels at which our DFT code's HSE06 has it lowest of the charges that stayed at the defect, in eV over the valence edge of Si₀.₇₅Ge₀.₂₅ where that layer comes nearest, in a gap of 0.91 eV": [0.72, 0.91], "place": "4.9 Å into the Si₀.₇₅Ge₀.₂₅ from interface 1", "new_bonds_angstrom": {"Si79–Ge99": 2.7}, "broken_bonds_angstrom": {"Si64–Si79": 2.66}, "atoms_with_a_hole": [{"atom": "Ge99", "which": "2.1 Å from the defect's centre", "place": "3.7 Å into the Si₀.₇₅Ge₀.₂₅ from interface 1", "bonds_angstrom": {"Si104": 2.405, "Ge84": 2.451, "Si109": 2.465, "Si79": 2.699}, "iao_charge": -0.16, "Ge 2p shift, eV": {"HSE06": -0.95, "r²SCAN": -0.93, "PBEsol": -0.82}, "parts_of_PBEsol's_shift_eV": {"initial_state": -0.72, "final_state": -0.1}, "change_eV": {"HSE06": -0.94, "r²SCAN": -0.93, "PBEsol": -0.81}, "parts_of_PBEsol's_change_eV": {"initial_state": -0.72, "final_state": -0.09}, "size_check_eV": -0.04}, {"atom": "Si91", "which": "2.1 Å from the defect's centre", "place": "3.7 Å into the Si₀.₇₅Ge₀.₂₅ from interface 1", "bonds_angstrom": {"Si85": 2.353, "Si108": 2.357, "Si101": 2.415}, "bond_angles_degrees": [100, 101, 108], "iao_charge": -0.12, "Si 2p shift, eV": {"HSE06": -0.96, "r²SCAN": -0.95, "PBEsol": -0.82}, "parts_of_PBEsol's_shift_eV": {"initial_state": -0.66, "final_state": -0.16}, "change_eV": {"HSE06": -0.94, "r²SCAN": -0.93, "PBEsol": -0.8}, "parts_of_PBEsol's_change_eV": {"initial_state": -0.64, "final_state": -0.16}, "size_check_eV": 0.01}, {"atom": "Si64", "which": "3.6 Å from the defect's centre", "place": "7.4 Å into the Si₀.₇₅Ge₀.₂₅ from interface 1", "bonds_angstrom": {"Si74": 2.359, "Si59": 2.366, "Si54": 2.422}, "bond_angles_degrees": [99, 101, 108], "iao_charge": -0.12, "Si 2p shift, eV": {"HSE06": -0.87, "r²SCAN": -0.86, "PBEsol": -0.74}, "parts_of_PBEsol's_shift_eV": {"initial_state": -0.59, "final_state": -0.15}, "change_eV": {"HSE06": -0.87, "r²SCAN": -0.86, "PBEsol": -0.74}, "parts_of_PBEsol's_change_eV": {"initial_state": -0.56, "final_state": -0.18}, "size_check_eV": 0.01}], "near_atoms_angstrom": {"Si79": [-0.95, -0.34, -0.73], "Ge99": [-0.75, 1.58, 1.15], "Si71": [1.48, 0.53, -1.4], "Si91": [0.36, -1.72, 1.16], "Si68": [-1.05, -2.19, -2.48], "Si83": [-3.31, -1.06, 0.07], "Si64": [-2.25, 1.14, -2.52], "Si81": [3.42, 1.18, -0.06], "Si101": [2.23, -1.24, 2.61], "Si109": [1.08, 2.35, 2.61], "Si85": [1.21, -3.61, 0.05], "Si61": [2.44, -1.14, -2.75], "Si69": [1.2, 2.45, -2.75], "Si108": [-1.23, -2.44, 2.74], "Ge84": [-1.31, 3.68, 0.01], "Si104": [-2.52, 1.29, 2.76], "Si96": [4.1, -0.56, 1.36]}, "PBEsol's initial-state changes of the near atoms' lines, with no hole, eV": {"Si79 2p": 0.42, "Ge99 2p": -0.72, "Si71 2p": -0.54, "Si91 2p": -0.64, "Si68 2p": -0.44, "Si83 2p": -0.45, "Si64 2p": -0.56, "Si81 2p": -0.25, "Si101 2p": -0.28, "Si109 2p": -0.29, "Si85 2p": -0.48, "Si61 2p": -0.53, "Si69 2p": -0.55, "Si108 2p": -0.54, "Ge84 2p": -0.52, "Si104 2p": -0.57, "Si96 2p": -0.41}}], "agreement_of_the_functionals_on_the_changes": {"margin": 0.1, "all methods": {"on_each_atom's_sign": {"agree": 6, "disagree": 0, "too_close_to_tell": 3}, "on_each_pair's_order": {"agree": 22, "disagree": 0, "too_close_to_tell": 14}}, "r²SCAN against HSE06": {"on_each_atom's_sign": {"agree": 6, "disagree": 0, "too_close_to_tell": 3}, "on_each_pair's_order": {"agree": 23, "disagree": 0, "too_close_to_tell": 13}, "mean_difference": -0.0311, "mean_absolute_difference_as_percent_of_the_mean_size": 6.8, "mean_absolute_difference_in_changes_between_atoms_as_percent_of_their_mean_size": 12.4}, "PBEsol against HSE06": {"on_each_atom's_sign": {"agree": 5, "disagree": 0, "too_close_to_tell": 3}, "on_each_pair's_order": {"agree": 18, "disagree": 0, "too_close_to_tell": 10}, "mean_difference": 0.03, "mean_absolute_difference_as_percent_of_the_mean_size": 20.0, "mean_absolute_difference_in_changes_between_atoms_as_percent_of_their_mean_size": 27.6}}, "median minutes for one hole on 32 CPUs, with each functional starting from the last one's orbitals": {"PBEsol": 4.8, "r²SCAN": 8.0, "HSE06": 30.8}, "run_times": ["single points of the ground state in VASP, in PBEsol, then r²SCAN, then HSE06, 4 runs (239 to 240 atoms): 3,167 to 5,420 s each on 32 vCPUs (AMD EPYC, Intel Xeon).", "single points with a core hole in VASP, in PBEsol, then r²SCAN, then HSE06, 15 runs (239 to 240 atoms): 1,980 to 4,197 s each on 32 vCPUs (AMD EPYC, Intel Xeon).", "single points with a core hole in VASP, in PBEsol, then r²SCAN, 3 runs (239 atoms): 503 to 971 s each on 32 vCPUs (AMD EPYC)."]}